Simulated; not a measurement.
{"formula": "V4C3", "space_group": "R-3m", "property": "plasma frequency and Fermi velocity", "method": {"name": "r²SCAN", "program": "The DFT code and BoltzTraP2 26.3.1", "known_error": "In our tests on 28 metals, its plasma frequencies missed the measured ones by 13% in the median and were mostly too high, most of all in the magnets Fe and FeSn, at 1.7 and 2.6 times the measured."}, "notes": ["BoltzTraP2 interpolated the bands from 338 irreducible k-points. The sums over the Fermi surface are at 300 K, without spin–orbit coupling. The plasma frequency is Drude's, unscreened. All electrons are taken to have one mean free path λ, which isn't calculated. Correlations that make electrons heavier are left out."], "caution": "The crystal's structure or ground state is in some doubt; see the notes after the results.", "structure": {"cell": {"a": 2.91, "c": 28.016}, "sites": [["V", "6c", 0, 0, 0.1249], ["V", "6c", 0, 0, 0.3773], ["C", "3a", 0, 0, 0], ["C", "6c", 0, 0, 0.2458]], "relaxed_in": "r²SCAN", "starting_structure": "a calculated one from the Alexandria database"}, "values": {"plasma_frequency_eV": 2.73, "rms_fermi_velocity_1e5_m_per_s": 2.18, "resistivity_times_mean_free_path_1e-16_ohm_m2": 15.4, "lowest_plasma_frequency_eV": 2.04, "highest_plasma_frequency_eV": 3.02, "resistivity_times_mean_free_path_along_best_axis_1e-16_ohm_m2": 13.1, "resistivity_times_mean_free_path_along_worst_axis_1e-16_ohm_m2": 24.2}, "ground_state": {"method": "r²SCAN", "program": "dft", "energy_above_hull_meV_per_atom": 95, "magnetic_order": "none"}, "notes_on_the_results": {"notes": ["The plasma frequency is 3.02 eV in the ab plane and 2.04 along c, with a root mean square of 2.73. On their own k-mesh, these sums have 0.59 states per eV and atom at the Fermi level.", "The resistivity times λ is 13.1 × 10⁻¹⁶ Ω m² in the ab plane and 24.2 along c, with a harmonic mean of 15.4.", "The remaining notes are on the crystal's structure and ground state.", "Another structure of this formula, one from Alexandria in space group Cmmm, lies 31 meV per atom below the crystal."]}, "run_times": {"this_property": ["r²SCAN single point with band energies, 3 runs (7 atoms, 784 k-points): from 10 s (bands at 111 k-points) to 15 s (bands at 320 k-points) on 4 vCPUs (AMD EPYC), summing to 37 s.", "BoltzTraP2, band interpolation and Boltzmann transport, 2 runs (7 atoms, 6 bands): 4 s (111 irreducible k-points) and 5 s (338 irreducible k-points) on 4 vCPUs (AMD EPYC).", "Together these used 3.1 vCPU-minutes."]}}